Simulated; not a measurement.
{"formula": "Mg2Zr2Ir3", "space_group": "R-3m", "property": "Bader charges", "method": {"name": "r²SCAN, with Bader's analysis of the density", "program": "our DFT code", "known_error": "In our tests on over 100 crystals, our DFT code's and VASP's mean charges of an element differed by 0.01 e in the median, and by about 0.3 e at most, in perchlorates, where our DFT code's match a calculation with all the electrons."}, "notes": ["Sites are numbered by element in the order of the structure's list, and are given only where an element's atoms differ by 0.05 e or more.", "A Bader charge is not an oxidation state: in a salt it's usually smaller, and in an alloy it also counts how the atoms share the space.", "Our own script averages the atoms' charges, and gives any maximum of the density on a bond between two like atoms of a non-metal or metalloid to those atoms.", "Electrons between the atoms, as in an electride, count as an atom's unless the density has a maximum there.", "The values leave out spin–orbit coupling."], "structure": {"cell": {"a": 4.581, "c": 21.319}, "sites": [["Mg", "6c", 0, 0, 0.1316], ["Zr", "6c", 0, 0, 0.3839], ["Ir", "3a", 0, 0, 0], ["Ir", "6c", 0, 0, 0.2576]], "relaxed_in": "r²SCAN", "starting_structure": "a calculated one from the Alexandria database"}, "values": {"mean_charges_e": {"Mg": 1.54, "Zr": 1.7, "Ir": -2.16}, "charges_of_unlike_sites_e": {"Ir1": -1.47, "Ir2": -2.5}, "mean_basin_volumes_Å3": {"Mg": 6.5, "Zr": 13.5, "Ir": 29.7}}, "ground_state": {"method": "r²SCAN", "program": "our DFT code", "energy_above_hull_meV_per_atom": 51, "magnetic_order": "none"}, "run_times": {"this_property": ["Our DFT code, r²SCAN single point with Bader charges (7 atoms, 864 k-points): 19 s on 4 vCPUs (AMD EPYC)."]}}